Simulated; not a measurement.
{"formula": "RbUV2O8", "space_group": "P-3m1", "property": "orbital make-up of the electronic states", "method": {"name": "r²SCAN+U (U = 1 eV on uranium and 1 eV on V), with Löwdin's projections of the states", "program": "dft", "known_error": "We haven't tested it with a U on an f shell, and without a U another choice of orbitals often changes a share by 10 to 60% of itself, and typically moves a centre by 0.1 eV, or by 0.3 for an early metal's d and 0.7 for a metal's p."}, "notes": ["The DFT code projects the states on free atoms' orbitals, made orthogonal by Löwdin's method, and our own script averages over energy, so counts and shares are approximate.", "A shell's centre is the mean energy of the middle 80% of its filled states, over all its element's atoms, and its marks are the means around their 10% and 90% points. Its count includes its share of the bonds, so a formally empty shell has one too.", "What a shell has below the lowest energy that is counted, as in the 2s bands of N, O and F, is left out, so its count can be short.", "Energies are from the valence-band top, and states are counted down to −12 eV, or −17 for Rb 4p. A shell may have gaps between its marks, so its centre is a mean and needn't be a level. Weight in a distant band can pull a mark far out, and the centre too.", "The U lowers the filled states of the shell that it acts on and raises the empty ones, so these figures depend on its size.", "In reality the 5f states of U are much changed by spin–orbit coupling and by correlation, which are left out, so their figures are only a rough guide.", "The shares of the highest filled and the lowest empty state are means over any states that are degenerate with them. Those within 0.3 eV can differ, since a flatter band nearby can outweigh that state.", "The rest of the states lies in shells that aren't named, such as most elements' outer s, or in no orbital, as between the atoms. Most metals' empty p shells aren't projected on, so their neighbours' counts and shares take in part of that weight.", "The d shell of U is wide enough to take in part of the neighbours' states, so its weight in the filled states can be too high.", "These states are calculated without spin–orbit coupling, which would split Rb 4p.", "The remaining notes are on the crystal's structure and ground state.", "The ground state's moments on uranium are the spins alone, without the orbital moments that spin–orbit coupling brings. The real moments on uranium, and their order, may be quite different, or they may vanish.", "In our tests on UO₂, CeO₂ and CeF₃, the gap in r²SCAN+U was about 1 to 3 eV too narrow (against the measured gaps in Chen and Kaltsoyannis, J. Phys. Chem. C 126, 11426, 2022; Lukens et al., Chemical Science, 2023; and Itoh et al., Journal of Luminescence, 2009).", "With spin–orbit coupling a gap in r²SCAN+U is usually too narrow, so it needn't be nearer the real one than the gap without.", "r²SCAN+U can choose the wrong magnetic order, or give one to a crystal that really has none."], "caution": "The crystal's structure or ground state is in some doubt; see the notes after the results.", "structure": {"cell": {"a": 5.808, "c": 7.78}, "sites": [["Rb", "1a", 0, 0, 0], ["U", "1b", 0, 0, 0.5], ["V", "2d", "1/3", "2/3", 0.2599], ["O", "2d", "1/3", "2/3", 0.0531], ["O", "6i", 0.169, 0.831, 0.3335]], "relaxed_in": "r²SCAN+U (U = 1 eV on uranium and 1 eV on V)", "starting_structure": "a calculated one from the Alexandria database"}, "values": {"filled_shells": {"Rb 4p": {"electrons_per_atom": 6.0, "centre_eV": -9.08, "lower_mark_eV": -9.2, "upper_mark_eV": -9.0}, "U 6d": {"electrons_per_atom": 1.5, "centre_eV": -3.93, "lower_mark_eV": -5.1, "upper_mark_eV": -2.2}, "U 5f": {"electrons_per_atom": 2.5, "centre_eV": -1.69, "lower_mark_eV": -3.7, "upper_mark_eV": 0.0}, "V 3d": {"electrons_per_atom": 2.9, "centre_eV": -3.69, "lower_mark_eV": -4.9, "upper_mark_eV": -2.6}, "O 2p": {"electrons_per_atom": 4.7, "centre_eV": -2.77, "lower_mark_eV": -4.5, "upper_mark_eV": -1.3}}, "shares_within_0.3_eV_of_the_valence_band_top_percent": {"U 5f": 99}, "shares_within_0.3_eV_of_the_conduction_band_bottom_percent": {"U 5f": 56, "V 3d": 32, "O 2p": 6, "the rest": 5}, "shares_of_the_highest_filled_state_percent": {"U 5f": 99}, "shares_of_the_lowest_empty_state_percent": {"U 5f": 57, "V 3d": 36, "O 2p": 2, "the rest": 5}, "other_spins_edge_below_the_valence_band_top_eV": 1.06, "other_spins_edge_above_the_conduction_band_bottom_eV": 0.27, "top_and_bottom_have_opposite_spins": false}, "ground_state": {"method": "r²SCAN+U", "program": "dft", "energy_above_hull_meV_per_atom": 14, "magnetic_order": "ferromagnetic", "kind_of_order_is_decided_in_this_method": false}, "notes_on_the_results": {"notes": ["The highest energy at which Rb 4p holds most of the states is −9.04 eV, and the next band begins 3.90 eV above that.", "The remaining notes are on the crystal's structure and ground state.", "The magnetic order is undecided, since the lowest states are too close to rank with confidence.", "The electrons with a U may settle in several states, and this is the lowest that a search found in this cell."]}, "run_times": {"this_property": ["r²SCAN+U single point with density of states (12 atoms, 100 k-points, 847-point k-mesh for the density of states, spin-polarised): 16 s on 16 vCPUs (AMD EPYC)."]}}